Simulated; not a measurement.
{"formula": "LiAgBr2", "space_group": "P3m1", "property": "orbital make-up of the electronic states", "method": {"name": "r²SCAN+rVV10, with Löwdin's projections of the states", "program": "our DFT code", "known_error": "In our tests on 61 crystals, our DFT code and VASP agreed within 0.05 eV on a centre and 1 point on a share nine times in ten, but another choice of orbitals often changes a share by 10 to 60% of itself, and typically moves a centre by 0.1 eV, or by 0.3 for an early metal's d and 0.7 for a metal's p."}, "notes": ["Our DFT code projects the states on free atoms' orbitals, made orthogonal by Löwdin's method, and our own script averages over energy, so counts and shares are approximate.", "A shell's centre is the mean energy of the middle 80% of its filled states, over all its element's atoms, and its marks are the means around their 10% and 90% points. Its count includes its share of the bonds, so a formally empty shell has one too.", "Energies are from the valence-band top, and states are counted down to −12 eV, or −17 for Br 4p. A shell may have gaps between its marks, so its centre is a mean and needn't be a level. Weight in a distant band can pull a mark far out, and the centre too.", "The shares of the highest filled and the lowest empty state are means over any states that are degenerate with them. Those within 0.3 eV can differ, since a flatter band nearby can outweigh that state.", "These states are calculated without spin–orbit coupling, which would split Br 4p.", "The remaining notes are on the crystal's structure and ground state.", "r²SCAN+rVV10 puts Cu's and Ag's filled d levels too high, so such a compound's gap is typically 1 to 2 eV too narrow, and can close."], "caution": "Some of these results are doubtful; see the notes after them.", "values": {"filled_shells": {"Ag 4d": {"electrons_per_atom": 9.9, "centre_eV": -2.15, "lower_mark_eV": -3.6, "upper_mark_eV": -0.7}, "Br 4p": {"electrons_per_atom": 5.6, "centre_eV": -2.59, "lower_mark_eV": -3.8, "upper_mark_eV": -0.7}}, "shares_within_0.3_eV_of_the_valence_band_top_percent": {"Br 4p": 57, "Ag 4d": 42, "the rest": 1}, "shares_within_0.3_eV_of_the_conduction_band_bottom_percent": {"Br 4p": 8, "the rest": 92}, "shares_of_the_highest_filled_state_percent": {"Br 4p": 60, "Ag 4d": 40}, "shares_of_the_lowest_empty_state_percent": {"Br 4p": 5, "the rest": 95}}, "structure": {"cell": {"a": 4.219, "c": 7.006}, "sites": [["Li", "1a", 0, 0, 0], ["Ag", "1b", "1/3", "2/3", 0.4797], ["Br", "1a", 0, 0, 0.6419], ["Br", "1b", "1/3", "2/3", 0.102]], "relaxed_in": "r²SCAN+rVV10", "starting_structure": "a calculated one from the Open Quantum Materials Database"}, "ground_state": {"method": "r²SCAN+rVV10", "program": "our DFT code", "energy_above_hull_meV_per_atom": 50, "magnetic_order": "none"}, "notes_on_the_results": {"notes": ["The rest of the states lies in shells that aren't named, such as most elements' outer s, or in no orbital, as between the atoms. At the conduction-band bottom it is so large that the named shells are a poor description. Most metals' empty p shells aren't projected on, so their neighbours' counts and shares take in part of that weight."]}, "run_times": {"this_property": ["Our DFT code, r²SCAN+rVV10 single point with density of states (4 atoms, 196 k-points, 1,800-point k-mesh for the density of states): 27 s on 4 vCPUs (Intel Xeon)."]}}